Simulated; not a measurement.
{"step": "CH2CCHNCH* → CH2CCHN* + CH*", "face": "θ-CuAl₂(101)", "about": "Part of a network of reactions for the thermal atomic layer deposition of CuAl2 on itself. The slab was cut from the crystal at rev-vdW-DF2's lattice (a = 6.044, c = 4.870 Å), and is 6.3 Å thick, with its lowest 42% of atoms held and Al and Cu outermost. In rev-vdW-DF2 its surface energy is 20% above that of the lowest face that was tried, (001), at chemical potentials midway between those of the film's equilibria with its two neighbouring solids. In rev-vdW-DF2's tests of this slab with Cl, CO and an adatom, a finer k-mesh than the energies' moved an energy of adsorption by up to 0.03 eV (2.5%), a wider cell (where the site was the same) by 0.01 eV (1.1%), and more held layers by 0.11 eV (10.4%), where the percentages are of those energies' mean size. By rev-vdW-DF2's static energies this ending would take up more Al even at the film's Al-poor limit, so a lone fragment here binds to a face that would probably be partly covered. The film is taken to be this form of the crystal, though it may grow in another, or be amorphous.", "method": "Plane-wave PAW DFT in our DFT code. rev-vdW-DF2 made the structures and vibrations, from starts that learned potentials proposed, and r²SCAN+rVV10, optB88-vdW and RPBE are single points on those structures. optB88-vdW is close kin to rev-vdW-DF2, so their agreement shows little, and RPBE has no dispersion, so it binds large fragments too weakly. A star marks what is adsorbed. Each fragment is alone in its cell on a clean face, where a film that grows is crowded and rough. Energies are electronic, with no zero-point energy unless they say so. The slab is Al48Cu24, with its lowest 30 atoms held, in a cell of 1.41 nm² by 22.5 Å, with a dipole correction. Its k-mesh is 2×2 shifted for structures and 3×3 shifted for energies, which are extrapolated from a Gaussian smearing of 0.2 eV. Each energy had a search for lower electronic states. rev-vdW-DF2's also tested for a magnet, and the other methods have spin only where it found one. Wavenumbers are with the slab held still, so by the reduced mass the stretch of a bond to one of its atoms is too low, by up to about half where that atom is much the lighter. Reactants and products are each at their lowest found, and apart, from runs that aren't among those timed here. Atoms count as bonded within 1.22 times the sum of their covalent radii plus 0.1 Å, and hollows of different stacking aren't told apart.", "search": "The learned potential PET-MAD began 18 scans and 40 guesses with the bonds half made, and refined the lowest, which it also tried at 24 other places. Another learned potential climbed from 32 copies of the lowest tops. DFT tried 3 of the lowest paths, and a lower one may exist. Moves between sites and conformers are taken to be faster than the step. One calculator jumped between all these structures, which is the likely cause of any warning on its trajectory's energy.", "known_errors": ["Against 15 barriers of small molecules on Ru, Rh, Ir and NiAl, derived from measurements (three are those of functionals that match molecular beams, one of them RPBE), the mean absolute error was 0.41 eV (46% of the mean size) in rev-vdW-DF2, 0.50 (55%) in r²SCAN+rVV10, 0.35 (39%) in optB88-vdW and 0.16 (18%) in RPBE. On average rev-vdW-DF2 put the 7 from the gas 0.56 eV (77%) too low, the 5 splittings on the surface 0.29 eV (31%) too low and the 3 recombinations 0.28 eV (22%) too high. In rev-vdW-DF2, 29 differences between them of over 0.2 eV (0.87 on average) were 58% off, and 86% had the right sign. So rev-vdW-DF2 missed our pass mark (0.2 eV and 25%, with differences under 50% off and 85% right in sign). RPBE met it. Trends between faces are barely tested. No measured case had a halogen, a precursor or a large ligand, or was on Mo or a silicide.", "A random 162 steps were searched again on PET-MAD alone, about three times as hard and from another seed. In rev-vdW-DF2 its top was over 0.1 eV lower (about 14% of a typical barrier) in 24, and that much higher in 11. Only 10 of the lower ones were converged saddles that lead to the products, and those were at most 0.5 eV lower.", "As a test of the program alone, VASP made r²SCAN+rVV10 single points on the same structures for 1099 steps of smaller fragments without spin. Its barriers differed from our DFT code's by a mean 0.004 eV (0.6% of their mean size), and by at most 0.03."], "outcome": "The top is a saddle that was converged on DFT's forces, with a negative curvature along its mode. DFT relaxations from its two sides gave the structures before and after it. Those could stop at 0.05 eV/Å, so either may be a shelf and no true minimum.", "top_above_the_reactants_eV": {"rev-vdW-DF2": 1.23, "r²SCAN+rVV10": 1.28, "optB88-vdW": 1.17, "RPBE": 1.51, "range": "0.34 eV, 26% of their mean size (0.11 eV without RPBE)"}, "reaction_energy_eV": {"rev-vdW-DF2": -0.28, "r²SCAN+rVV10": -0.26, "optB88-vdW": -0.39, "RPBE": 0.06, "range": "0.45 eV, 182% of their mean size (0.13 eV without RPBE)", "signs": "differ, but only by RPBE's"}, "rates": {"about": "By transition-state theory, at kT/h over the highest in free energy of the top and the two sides, with no tunnelling, diffusion or count of equivalent paths. Where two fragments meet, a constant is per site, and is to be multiplied by both coverages. The adsorbate's atoms vibrate harmonically on a rigid slab, with imaginary modes and those under 50 cm⁻¹ raised to that, which understates the entropy of what is loosely bound.", "°C": [200, 300, 400], "forward": {"rev-vdW-DF2_zero_point_change_to_the_top_eV": -0.12, "rev-vdW-DF2_prefactor_over_the_top_at_300_°C_per_s": "1.1e+13", "log10_rate_constant_per_s": {"rev-vdW-DF2": [1.1, 3.3, 4.8], "r²SCAN+rVV10": [0.6, 2.9, 4.4], "optB88-vdW": [1.8, 3.8, 5.3], "RPBE": [-1.9, 0.8, 2.7], "range": [3.7, 3.0, 2.6], "range_without_RPBE": [1.2, 0.9, 0.9]}}, "backward": {"rev-vdW-DF2_zero_point_change_to_the_top_eV": -0.04, "rev-vdW-DF2_prefactor_over_the_top_at_300_°C_per_s": "1.3e+13", "log10_rate_constant_per_s": {"rev-vdW-DF2": [-2.6, 0.2, 2.1], "r²SCAN+rVV10": [-2.9, -0.1, 1.9], "optB88-vdW": [-3.1, -0.2, 1.8], "RPBE": [-2.0, 0.7, 2.6], "range": [1.1, 0.9, 0.8], "range_without_RPBE": [0.5, 0.4, 0.3]}}}, "in_rev-vdW-DF2": {"apart": {"CH2CCHNCH*": "C to 1 Al and 1 Cu (×2); N to 1 Al; C to 1 Cu", "CH2CCHN*": "C to 1 Cu (×2); C to 1 Al and 1 Cu; N to 3 Al", "CH*": "C to 3 Al and 1 Cu"}, "along_the_path": {"before": {"eV_against_the_top_on_the_structures_mesh": -0.92, "parting_C1–N3_Å": 1.48, "bonded": "C to 2 Al and 1 Cu; N to 2 Al; C to 1 Cu (×2); C to 1 Al and 1 Cu"}, "top": {"eV_against_the_top_on_the_structures_mesh": 0.0, "parting_C1–N3_Å": 2.1, "bonded": "C to 2 Al and 1 Cu; N to 3 Al; C to 1 Cu (×2); C to 1 Al and 1 Cu"}, "after": {"eV_against_the_top_on_the_structures_mesh": -0.75, "parting_C1–N3_Å": 2.71, "bonded": "C to 2 Al and 1 Cu; N to 3 Al; C to 1 Cu (×2); C to 1 Al and 1 Cu"}}, "at_the_top": {"bonds_to_the_slab_Å": {"C1–Cu(s)": [1.95], "C1–Al(s)": [2.01, 2.08], "N3–Al(s)": [2.02, 2.02, 2.07], "C4–Cu(s)": [2.26], "C6–Al(s)": [1.99], "C6–Cu(s)": [2.11], "C7–Cu(s)": [2.26]}, "own_bonds_Å": {"C1–H2": 1.1, "N3–C4": 1.4, "C4–H5": 1.1, "C4–C6": 1.43, "C6–C7": 1.4, "C7–H8": 1.09, "C7–H9": 1.1}, "bader_charge_e": -3.35, "bader_charges_e": {"C1": -1.21, "H2": 0.06, "N3": -1.71, "C4": 0.24, "H5": 0.02, "C6": -0.67, "C7": -0.15, "H8": 0.03, "H9": 0.03}, "work_function_eV": {"clean": 4.6, "with_it": 4.29}, "d_band_centre_of_the_bonded_atoms_when_clean_eV": -3.3, "largest_move_of_a_slab_atom_Å": 0.77, "wavenumbers_cm-1": "142i 166 185 236 259 261 364 399 456 493 522 603 634 658 756 763 828 947 1115 1204 1261 1349 1452 2911 2997 3004 3097", "structure_Å": "C1 0.00 0.00 0.98; H2 0.32 -0.08 2.03; N3 1.87 0.03 0.03; C4 2.96 -0.04 0.90; H5 2.97 -0.90 1.60; C6 3.89 1.02 1.12; C7 5.07 0.74 1.83; H8 5.83 1.51 1.99; H9 5.14 -0.14 2.48; Al(s) 0.54 1.60 -0.12; Cu(s) -1.44 -0.29 -0.30; Al(s) 0.73 -1.65 -0.06; Al(s) 2.68 -0.13 -1.83; Cu(s) 4.93 -0.27 -0.19; Al(s) 3.65 2.58 -0.10"}}, "doubts": ["Some of these results are doubtful; see the notes after them."], "notes_on_the_results": {"doubts": ["CH2CCHN* moves an atom of the slab by 0.77 Å, so it doesn't simply lie on the face as that was cut.", "The top moves an atom of the slab by 0.77 Å, so it doesn't simply lie on the face as that was cut."]}, "run_times": ["a search for a fragment's poses with the learned potential PET-MAD (81 atoms): 964 s on 16 vCPUs (Intel Xeon).", "a search for a step's saddles with the learned potential PET-MAD (81 atoms): 996 s on 16 vCPUs (AMD EPYC).", "rev-vdW-DF2 search for a saddle and its ends in our DFT code, with the learned potential PET-MAD choosing the steps, 2 runs (81 atoms): 394 to 419 s each on 16 vCPUs (AMD EPYC).", "rev-vdW-DF2 relaxation of a slab in our DFT code (72 atoms): 53 s on 16 vCPUs (Intel Xeon).", "rev-vdW-DF2 single point on a slab in our DFT code, with a search for lower electronic states, 3 runs (72 to 81 atoms): 18 to 287 s each on 16 vCPUs (AMD EPYC, Intel Xeon).", "r²SCAN+rVV10 single point on a slab in our DFT code, with a search for lower electronic states, 2 runs (72 to 81 atoms): 107 to 152 s each on 16 vCPUs (AMD EPYC, Intel Xeon).", "optB88-vdW single point on a slab in our DFT code, with a search for lower electronic states, 2 runs (72 to 81 atoms): 28 to 56 s each on 16 vCPUs (AMD EPYC, Intel Xeon).", "RPBE single point on a slab in our DFT code, with a search for lower electronic states, 2 runs (72 to 81 atoms): 21 to 112 s each on 16 vCPUs (AMD EPYC, Intel Xeon).", "searches for saddles and their ends with a learned potential, and not DFT (81 atoms): 35 s on one shared H100.", "rev-vdW-DF2 force constants of an adsorbate by finite differences in our DFT code, 2 runs (81 atoms): 285 to 885 s each on 16 vCPUs (AMD EPYC, Intel Xeon)."]}